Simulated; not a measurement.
{"formula": "C16H13NO6W", "space_group": "P-1", "property": "relaxed structure and formation energy", "method": {"name": "r²SCAN+rVV10", "program": "dft", "known_error": "On molecular and organic crystals with hydrogen in our tests, none with a Hubbard U, it put 14 formation energies 0.1 eV per atom below their measured enthalpies, and made volumes 5% too small, on average. Its competing phases and elements may have used any of our builds. Put on one zero, their energies agreed within 0.13 meV per atom in nine of ten, but about one magnetic run in fifty ended in another state."}, "notes": ["The values with spin–orbit coupling rest on a further run, with no atom moved. All the others leave it out.", "The hull is built from a list of measured and predicted phases of these elements, in the same method. Most of those were relaxed by a learned potential and then loosely by DFT, which in a few left the potential's cell as it was.", "In our tests the cohesive energies of 22 transition metals missed by 0.4 eV per atom on average, and a compound carries its elements' errors in proportion.", "The formation energy leaves out zero-point energy, which matters with so much hydrogen.", "The cohesive energy is relative to free atoms, and not to free molecules.", "An organic compound can lie far above the hull and still keep, since its bonds change only over high barriers.", "The groups are judged by their atoms' distances, and leave out bonds to metals.", "A label such as H1 counts that element's sites, in the structure's order.", "The formation energy is relative to N₂ molecules, H₂ molecules, bcc W, graphite and O₂ molecules.", "Our list of phases has no other structure of this formula, so none was compared.", "In a crystal of molecules, the gap in r²SCAN+rVV10 was typically 35 to 45% narrower than by G₀W₀ in our tests."], "values": {"formation_energy_eV_per_atom": -0.221, "energy_above_hull_meV_per_atom": 375, "cohesive_energy_eV_per_atom": 5.19, "band_gap_eV": 3.01, "gap_is_direct": false, "least_direct_gap_eV": 3.04, "density_g_per_cm3": 2.13, "volume_Å3_per_atom": 10.52, "magnetic_order": "none", "formation_energy_with_spin_orbit_eV_per_atom": -0.219, "band_gap_with_spin_orbit_eV": 2.97, "least_direct_gap_with_spin_orbit_eV": 2.99, "covalent_groups_of_non_metals_per_formula_unit": {"C11H13NO": 1, "CO": 5}, "dimensions_of_bonding": 0, "is_polar": false, "nearest_neighbours_Å": {"H–C": 1.08, "C–O": 1.15, "N–C": 1.31, "W–C": 2.0}, "neighbours": {"N": "3 C (1 at 1.31, 1 at 1.46 and 1 at 1.49 Å)", "H1, H2, H3, H4, H5, H6, H7, H8, H9, H10, H11, H12 and H13": "1 C at 1.08 to 1.09 Å", "W": "6 C at 2.00 to 2.21 Å [WC₆ octahedron, uneven bonds, angles 87 to 98°]", "C1 and C3": "2 H at 1.09 Å (108 to 109° apart), 1 N at 1.46 to 1.49 Å and 1 C at 1.50 to 1.52 Å (N–C–C 104 to 111°)", "C2": "1 H at 1.09 Å and 3 C (1 at 1.52, 1 at 1.54 and 1 at 1.57 Å)", "C4": "2 H at 1.09 Å (108° apart) and 2 C at 1.54 and 1.56 Å (C–C–C 101°)", "C5, C10, C11, C14 and C15": "1 O at 1.15 to 1.16 Å and 1 W at 2.00 to 2.04 Å (O–C–W 175 to 178°)", "C6": "2 H at 1.08 Å (117° apart) and 1 C at 1.33 Å", "C7, C12 and C13": "1 H at 1.08 to 1.09 Å and 2 C (1 at 1.33 and 1 at 1.50 to 1.51 Å) (C–C–C 105 to 124°)", "C8": "1 O at 1.45 Å and 3 C (1 at 1.50, 1 at 1.51 and 1 at 1.57 Å)", "C9": "1 N at 1.31 Å, 1 C at 1.51 Å (N–C–C 105°) and 1 W at 2.21 Å", "C16": "1 H at 1.09 Å, 1 O at 1.44 Å and 2 C at 1.51 and 1.56 Å", "O1, O2, O3, O4 and O5": "1 C at 1.15 to 1.16 Å", "O6": "2 C at 1.44 and 1.45 Å (95° apart)"}, "lowest_mixture_of_other_formulas": [{"formula": "C", "share_of_atoms": 0.407}, {"formula": "H2O", "space_group": "R-3", "share_of_atoms": 0.212, "formation_energy_eV_per_atom": -1.067, "structure_is_from": "the Materials Project"}, {"formula": "(NH4)2WO4", "space_group": "P2_1/c", "share_of_atoms": 0.203, "formation_energy_eV_per_atom": -1.077, "structure_is_by_analogy": true}, {"formula": "CH4", "space_group": "I-43m", "share_of_atoms": 0.127, "formation_energy_eV_per_atom": -0.258, "structure_is_from": "the Materials Project"}, {"formula": "W17O47", "space_group": "P2/m", "share_of_atoms": 0.051, "formation_energy_eV_per_atom": -2.324, "structure_is_from": "the Materials Project"}], "energy_above_that_mixture_meV_per_atom": 375}, "structure": {"cell": {"a": 5.903, "b": 9.206, "c": 14.562, "alpha": 82.19, "beta": 83.81, "gamma": 86.49}, "sites": [["N", "2i", 0.1748, 0.2318, 0.1886], ["H", "2i", -0.0042, 0.2378, 0.0721], ["H", "2i", 0.0762, 0.6825, 0.6413], ["H", "2i", 0.1076, 0.6186, 0.8012], ["H", "2i", 0.0717, 0.5181, 0.4196], ["H", "2i", 0.11, 0.403, 0.9345], ["H", "2i", 0.1611, 0.4629, 0.1781], ["H", "2i", 0.2227, 0.5717, 0.31], ["H", "2i", 0.2064, 0.0937, 0.087], ["H", "2i", 0.1895, 0.0754, 0.4675], ["H", "2i", 0.3442, 0.2886, 0.5465], ["H", "2i", 0.4117, 0.4528, 0.9084], ["H", "2i", 0.5117, 0.2903, 0.0465], ["H", "2i", 0.5437, 0.4731, 0.403], ["W", "2i", 0.4703, 0.9298, 0.2471], ["C", "2i", 0.0677, 0.3712, 0.217], ["C", "2i", 0.0841, 0.3543, 0.3212], ["C", "2i", 0.1682, 0.2099, 0.0916], ["C", "2i", 0.1835, 0.4784, 0.3629], ["C", "2i", 0.255, 0.8372, 0.1737], ["C", "2i", 0.2831, 0.3915, 0.9539], ["C", "2i", 0.2717, 0.1727, 0.4336], ["C", "2i", 0.2781, 0.2311, 0.3319], ["C", "2i", 0.2843, 0.1456, 0.2501], ["C", "2i", 0.2827, 0.8509, 0.3677], ["C", "2i", 0.298, 0.9926, 0.6792], ["C", "2i", 0.3367, 0.3023, 0.0287], ["C", "2i", 0.3483, 0.2803, 0.473], ["C", "2i", 0.3456, 0.2607, 0.7425], ["C", "2i", 0.35, 0.006, 0.8772], ["C", "2i", 0.4099, 0.4012, 0.3946], ["O", "2i", 0.1456, 0.7759, 0.1321], ["O", "2i", 0.1615, 0.9574, 0.6374], ["O", "2i", 0.1835, 0.7975, 0.4347], ["O", "2i", 0.2385, 0.3703, 0.7334], ["O", "2i", 0.2514, 0.9751, 0.9492], ["O", "2i", 0.4777, 0.3193, 0.3177]], "relaxed_in": "r²SCAN+rVV10", "before_relaxation": {"source": "a measured one from the Crystallography Open Database", "space_group": "P-1", "cell": {"a": 6.11, "b": 9.353, "c": 14.739, "alpha": 82.96, "beta": 83.11, "gamma": 85.04}, "sites": [["N", "2i", 0.1777, 0.2338, 0.1902], ["H", "2i", 0.024, 0.228, 0.0788], ["H", "2i", 0.058, 0.6515, 0.6484], ["H", "2i", 0.076, 0.6129, 0.7963], ["H", "2i", 0.087, 0.516, 0.4119], ["H", "2i", 0.118, 0.385, 0.9461], ["H", "2i", 0.156, 0.4523, 0.1858], ["H", "2i", 0.211, 0.5639, 0.3149], ["H", "2i", 0.217, 0.1086, 0.0886], ["H", "2i", 0.226, 0.0948, 0.4623], ["H", "2i", 0.355, 0.2936, 0.5331], ["H", "2i", 0.366, 0.443, 0.9177], ["H", "2i", 0.474, 0.3009, 0.0438], ["H", "2i", 0.498, 0.4741, 0.4075], ["W", "2i", 0.4697, 0.9366, 0.2485], ["C", "2i", 0.075, 0.3734, 0.217], ["C", "2i", 0.089, 0.3587, 0.3213], ["C", "2i", 0.172, 0.2079, 0.0946], ["C", "2i", 0.184, 0.4837, 0.361], ["C", "2i", 0.262, 0.8458, 0.1785], ["C", "2i", 0.269, 0.383, 0.9587], ["C", "2i", 0.27, 0.1863, 0.4319], ["C", "2i", 0.275, 0.239, 0.3313], ["C", "2i", 0.285, 0.1498, 0.2516], ["C", "2i", 0.29, 0.8615, 0.3688], ["C", "2i", 0.304, 0.9881, 0.6794], ["C", "2i", 0.323, 0.3011, 0.0306], ["C", "2i", 0.342, 0.2914, 0.4691], ["C", "2i", 0.349, 0.2502, 0.7421], ["C", "2i", 0.355, 0.0034, 0.8742], ["C", "2i", 0.399, 0.4087, 0.3917], ["O", "2i", 0.153, 0.7867, 0.1391], ["O", "2i", 0.1739, 0.9533, 0.6398], ["O", "2i", 0.1916, 0.8122, 0.434], ["O", "2i", 0.2476, 0.36, 0.7351], ["O", "2i", 0.2549, 0.9734, 0.9438], ["O", "2i", 0.4664, 0.3238, 0.3163]]}}, "measured": ["Measured at an unlisted temperature: a = 6.110 Å, b = 9.353 Å, c = 14.739 Å, α = 82.96°, β = 83.11° and γ = 85.04° (Tetrahedron, 1990; COD 1100306). The relaxed volume is 5.9% smaller. In the measured cell, the relaxed fractional coordinates put every atom but H within 0.17 Å of its measured place, and every H within 0.33 Å. A measured place of H is often rough, above all where it was found with X-rays, which hardly see H and put it too near the atom that it is bonded to."], "notes_on_the_results": {"notes": ["DFT reaches this structure both by itself and after a learned potential has taken the relaxation's first steps. No distortion of lower symmetry was looked for, except any that an order of spins or orbitals brings, so the crystal may be unstable against one.", "Its volume ends 6% smaller than in the measured structure from which it began. The calculation leaves out thermal and zero-point expansion.", "The strongest bonds, judged by their lengths, form separate WC₁₆O₆NH₁₃ groups, and the shortest contact between those is H–H at 2.39 Å. Between atoms other than H it is C–O at 3.02 Å.", "No moments survive from a start with parallel spins.", "The band gap is indirect, from the zone-boundary point k = (0.5, 0.5, 0.5) to the zone-boundary point k = (0, 0.5, 0.5). The least direct gap lies at the zone-boundary point k = (0, 0.5, 0.5). Here k is in the reciprocal axes of the conventional cell."]}, "run_times": {"relaxation_and_ground_state": ["The learned potential PET-MAD, first guess at the structure, which DFT may not use (74 atoms): 69 s on 4 vCPUs (AMD EPYC).", "r²SCAN+rVV10 single point, 3 runs (74 atoms): from 20 s (12 k-points) to 42 s (16 k-points, spin-polarised) on 16 vCPUs (Intel Xeon), summing to 89 s.", "r²SCAN+rVV10 relaxation, 4 runs (74 atoms): from 24 s (16 k-points, 2 steps) to 2.0 min (16 k-points, 15 steps) on 16 vCPUs (Intel Xeon), summing to 4.6 min.", "r²SCAN+rVV10 single point with band energies, 2 runs (74 atoms, 16 k-points): 51 s (bands at 90 k-points) and 77 s (bands at 46 k-points) on 16 vCPUs (Intel Xeon).", "r²SCAN+rVV10+SOC single point with band energies (74 atoms, 12 k-points, bands at 12 k-points): 70 s on 16 vCPUs (Intel Xeon).", "Together these used 2.6 vCPU-hours."]}}